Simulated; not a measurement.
{"title": "On NiF₂(110), AlCl(CH₃)₂ hands one Cl to one Ni atom, and leaves with one of the surface's halogen atoms", "sort": "barrier of a ligand exchange", "process": "A model of a step in thermal atomic layer etching. Materials and reagents are varied systematically, so this pair needn't be a known or workable etch.", "equation": "F* + AlCl(CH₃)₂ → Cl* + AlF(CH₃)₂", "notation": "A star marks what is bound to the surface. Each gas is the one written molecule, though some would condense or form dimers, as those of Al and Ga do strongly.", "surface": "NiF₂(110). The reacting atom is one of the top Ni atoms, chosen for its low coordination. It starts with 5 F as neighbours, of which no F is terminal. Only paths that hand the ligand to that atom were searched.", "series": [{"series": "On fluorides and fluorinated surfaces, AlCl(CH₃)₂ hands one Cl to a metal atom, and leaves with one of the surface's halogen atoms", "what_changes": "the surface", "here": "NiF₂(110)"}, {"series": "On the (110) face of a rutile difluoride, AlCl(CH₃)₂ hands one Cl to a metal atom, and leaves with one of the surface's halogen atoms", "what_changes": "the compound", "here": "NiF₂"}, {"series": "On NiF₂(110), a reagent hands one Cl to one Ni atom, and leaves with one of the surface's halogen atoms", "what_changes": "the reagent", "here": "AlCl(CH₃)₂"}, {"series": "On NiF₂(110), a compound of Al hands one Cl to one Ni atom, and leaves with one of the surface's halogen atoms", "what_changes": "the ligands that stay", "here": "AlCl(CH₃)₂"}, {"series": "On NiF₂(110), Al(CH₃)₂L hands one L to one Ni atom, and leaves with one of the surface's halogen atoms", "what_changes": "the ligand L", "here": "Cl"}], "method": {"slab": "The slab was cut from the crystal, at r²SCAN+rVV10's lattice, as a stoichiometric and nonpolar one whose ending the learned potential PET-MAD chose. Both its sides were relaxed in r²SCAN+rVV10 before its lowest atoms were held. Its ions start in high spin, in an antiferromagnetic order. The searches for lower electronic states keep that order, and no Hubbard U is used. For this record DFT relaxed all but the 30 held atoms of the slab's 108 (Ni₃₆F₇₂), in a periodic cell of 11.26 by 11.26 Å at 109° (1.20 nm²) that is 25 Å high.", "dft": "Plane-wave PAW DFT, with a cutoff of 570 eV (around which the plane waves fade out), the Γ point alone, Gaussian smearing of 0.02 eV and a dipole correction. Each gas is one molecule in a box, at the same cutoff. Structures were converged on r²SCAN+rVV10's own forces, to 0.03 eV/Å unless a doubt says otherwise, by our optimiser, in which a learned potential only chooses the next point. Each energy is then a single point with a search for lower electronic states, magnetic ones included. The values in HSE06-D3(BJ), rev-vdW-DF2, RPBE and ωB97M-V are such single points on r²SCAN+rVV10's structures, and not those methods' own minima or saddles. RPBE has no dispersion term, so can put a state that dispersion binds, as it does a large adsorbed molecule, far too high.", "search": "Paths were searched with the potential PET-MAD (PET-MAD-S 1.6, learned from r²SCAN without spin), with D3(BJ) added. From 16 choices of reacting atoms it relaxed 200 poses with the bonds half made, tried to climb from 38 of them to saddles, and drove the bonds from 20 other starts, and found 23 paths, repeats included. The choices were of these sorts: Al goes to a bridging F that isn't bonded to that Ni atom; Al goes to a bridging F of the same Ni atom. 4 of the lowest paths were then tried in DFT. The record gives one that runs downhill from the gas if there is one, and otherwise the lowest, preferring those without side reactions. A lower path, or another reaction altogether, may exist. Any barrier between the gas and the path's start wasn't searched for in DFT. Where a path's products lie above its saddle, it was ranked mostly by their energy in the potential. That potential was shown Mg in place of Ni, and Zn for the reacting atom. The potential also searched for deeper bound states, from about 30 starts in which the ligand had already passed.", "zero_point_terms": "They are harmonic, from the vibrations of 19 atoms at and around the reacting bonds, with all the others held.", "warnings": "The optimiser's points go through the program's interface for dynamics, which can warn of a trajectory's energy whenever the search jumps to an unrelated structure. A real change of electronic state at a given structure shows against its single point, and is then listed as a doubt."}, "known_errors": ["This sort missed our check against the temperatures at which chlorosilanes begin to exchange Cl for F on fluoride powders, which tests only an order. Over 14 cases, the path's highest point over the free reagent in r²SCAN+rVV10 put 16 of 22 like pairs (73%) in the measured order, where the mark was 75% and chance gives 50%. No other reagent or sort of surface was tested. Si(CH₃)₄, which doesn't react, lay above SiCl₄ on 5 of the 5 fluorides that have both values, where the mark was 5 of 6. No single step's measured barrier was found.", "A search with twice the effort and another seed led DFT to a highest saddle or a product over 0.1 eV lower in 8 of 28 repeated cases (by up to 1.19 eV), and to another sort of outcome in 3. On bare oxides alone, it found a lower one in 4 of 7. A finer k-mesh changed 14 cases' energies by 0.003 eV on average (0.4% of their mean size), and by at most 0.01.", "Molecules and crystals passed our check of the changes between like cases, against measured or tabulated enthalpies, which include the vibrations that these energies lack. r²SCAN+rVV10's mean errors, with their shares of the enthalpies' mean size, were 0.17 eV (5%) for 19 sublimations of halides, 0.10 eV (9%) for 13 gaseous dimers and adducts, 0.31 eV (33%) for 9 gas reactions that each exchange two to four F for Cl (half of it from InF₃ alone) and 0.33 eV (35%) for 4 reactions that form gaseous acetylacetonates. In the first two groups its values mostly lie above the enthalpies. On r²SCAN+rVV10's structures the four shares were 4, 8, 50 and 52% in HSE06-D3(BJ); 11, 10, 39 and 46% in rev-vdW-DF2; 43, 42, 41 and 53% in RPBE; 4, 5, 35 and 24% in ωB97M-V.", "Energies are electronic ones, extrapolated to no smearing, with no zero-point, thermal or entropy terms and no spin–orbit coupling. They hold for this slab and coverage, and the slab's size wasn't varied for this case."], "doubts": ["Some of these results are doubtful; see the notes after them."], "reacting_bonds": {"site_and_mechanism": "Al goes to a bridging F that isn't bonded to that Ni atom", "bonds_to_form": ["Cl110–Ni36", "Al109–F100"], "bonds_to_break": ["Al109–Cl110"]}, "outcome": "No saddle was found on this path. The atoms were dragged into the product's bonding, and fell out of it when they were let go. So as far as it was followed, this path needs only the rise to the products apart. The rest of the way to the gas wasn't calculated. Off this path, a larger rise is the leaving molecule's desorption (with any later settling of the surface), after the exchange, from the most strongly bound state that a separate search found.", "values": [{"quantity": "rise with no saddle", "definition": "The energy of the products apart less that of the adsorbed complex. r²SCAN+rVV10 found no saddle on the way. The other methods didn't test for one.", "eV": {"HSE06-D3(BJ)": 1.48, "rev-vdW-DF2": 1.3, "RPBE": 0.13, "ωB97M-V": 1.7}, "zero_point_term_to_add_eV": {"r²SCAN+rVV10": -0.06}}, {"quantity": "adsorption energy", "definition": "The energy of the adsorbed complex less that of the reactants apart. It's negative where the gas binds. That state is a chemically bound adduct, with Al109–F101 formed. Only places near the reacting sites were searched.", "eV": {"r²SCAN+rVV10": -2.34, "HSE06-D3(BJ)": -2.03, "rev-vdW-DF2": -1.99, "RPBE": -0.6, "ωB97M-V": -2.21}, "agreement": "The slab's 4 methods with dispersion agree on the sign, and span 0.35 eV, or 15% of r²SCAN+rVV10's value. RPBE, without dispersion, has the same sign as r²SCAN+rVV10.", "zero_point_term_to_add_eV": {"r²SCAN+rVV10": 0.06}}, {"quantity": "reaction energy", "definition": "The energy of the products apart less that of the reactants apart. It's negative where the step releases energy. The surface after was relaxed from this path's end, and may not be in its lowest form.", "eV": {"r²SCAN+rVV10": -0.57, "HSE06-D3(BJ)": -0.54, "rev-vdW-DF2": -0.7, "RPBE": -0.47, "ωB97M-V": -0.52}, "agreement": "The slab's 4 methods with dispersion agree on the sign, and span 0.18 eV, or 32% of r²SCAN+rVV10's value. RPBE, without dispersion, has the same sign as r²SCAN+rVV10.", "zero_point_term_to_add_eV": {"r²SCAN+rVV10": 0.0}}, {"quantity": "energy of the deepest bound state that a separate search found", "definition": "From the reactants apart. The potential proposed it, and DFT relaxed it. The way into it wasn't calculated. In it the exchange is done, and the molecule that is to leave is still adsorbed. It has the bonds Ni25–Cl110 2.28, Ni27–Cl110 2.28, Ni32–F100 1.94, F97–Al109 1.87, F100–Al109 1.77, Al109–C111 1.94 and Al109–C115 1.94 Å.", "eV": {"r²SCAN+rVV10": -2.9, "HSE06-D3(BJ)": -2.7, "rev-vdW-DF2": -2.61, "RPBE": -1.53}, "agreement": "The slab's 3 methods with dispersion agree on the sign, and span 0.29 eV, or 10% of r²SCAN+rVV10's value. RPBE, without dispersion, has the same sign as r²SCAN+rVV10."}, {"quantity": "rise from that state", "definition": "The energy of the leaving gas and the surface after the step, less that state's. It is the leaving molecule's desorption (with any later settling of the surface), after the exchange, from the most strongly bound state that a separate search found. It matters only if the molecule reaches that state. The other values count from the path's own states.", "eV": {"r²SCAN+rVV10": 2.33, "HSE06-D3(BJ)": 2.15, "rev-vdW-DF2": 1.92, "RPBE": 1.07}, "agreement": "The slab's 3 methods with dispersion span 0.41 eV, or 18% of r²SCAN+rVV10's value."}], "notes": ["Once the gas had left, the ligand moved to another atom, from Ni36 to Ni25 and Ni27.", "DFT also converged a saddle of a proposed path, at -2.08 eV from the reactants apart, which isn't on the path that is given."], "states": {"about": "All of these are r²SCAN+rVV10's, unless a key names another method. An atom's number is its place in the cell, and a bonded neighbour is any atom within about 1.3 times the sum of the covalent radii, which at a saddle can be a mere contact. Energies count from the surface before the step, with any arriving gas far away. Atoms' moments are Hirshfeld's. A slab's gap and edges are those of the whole thin slab at its k-points, surface states and underside included, so they aren't the material's own. Where a molecule has no bound empty level, its LUMO is a state of its box. The dipole is the whole cell's, and is positive where its positive end is on top.", "in_order": [{"state": "the surface before the step", "is": "a minimum", "bonded_neighbours_Å": {"Ni36": "F79 1.94, F92 1.97, F89 1.97, F96 1.97, F82 1.97", "F100": "Ni25 1.93, Ni27 1.93"}, "bader_charges_e": {"Ni36": 1.47, "F100": -0.73}, "moments_muB": {"cell": 0.0, "Ni36": 1.75}, "gap_eV": {"r²SCAN+rVV10": 1.68, "HSE06-D3(BJ)": 4.32}, "band_edges_from_the_vacuum_eV": {"r²SCAN+rVV10": {"highest_filled": -7.09, "lowest_empty": -5.41}, "HSE06-D3(BJ)": {"highest_filled": -8.61, "lowest_empty": -4.3}}, "dipole_e_Å": 0.01}, {"state": "the arriving gas", "is": "a molecule of AlC₂H₆Cl", "lengths_Å": {"Al109–Cl110": 2.11}, "bonded_neighbours_Å": {"Al109": "C115 1.94, C111 1.94, Cl110 2.11", "Cl110": "Al109 2.11"}, "bader_charges_e": {"Al109": 2.36, "Cl110": -0.85}, "homo_lumo_gap_eV": {"r²SCAN+rVV10": 5.82, "HSE06-D3(BJ)": 6.49}}, {"state": "the adsorbed complex", "is": "a minimum off the path, the lowest that was found with the gas whole, which may lie at another site", "energy_eV": -2.34, "lengths_Å": {"Al109–Cl110": 2.33, "Al109–F101": 1.94, "Al109–F100": 2.04}, "bonded_neighbours_Å": {"F100": "Ni27 1.96, Ni25 2.20, Al109 2.04", "F101": "Al109 1.94, Ni27 1.99, Ni29 2.13", "Al109": "C111 1.94, C115 2.10, F101 1.94, F100 2.04, Cl110 2.33", "Cl110": "Ni36 2.28, Al109 2.33"}, "bader_charges_e": {"F100": -0.82, "F101": -0.83, "Al109": 2.48, "Cl110": -0.71, "sum over the atoms from the gas": 0.39}, "moments_muB": {"cell": 0.0, "Ni36": 1.7}, "gap_eV": {"r²SCAN+rVV10": 1.55, "HSE06-D3(BJ)": 3.37}, "dipole_e_Å": 0.06, "other_bonds_since_the_reactants": "Ni30–C115 and F101–Al109 formed"}, {"state": "the path's start", "is": "a minimum", "energy_eV": -2.29, "lengths_Å": {"Cl110–Ni36": 2.3, "Al109–F100": 1.84, "Al109–Cl110": 2.29}}, {"state": "the path's end", "is": "no minimum, but the point to which the atoms were dragged", "energy_eV": -1.77, "lengths_Å": {"Cl110–Ni36": 2.22, "Al109–F100": 1.8, "Al109–Cl110": 2.91}}, {"state": "the surface after the step", "is": "a minimum", "lengths_Å": {"Cl110–Ni36": 3.65}, "bonded_neighbours_Å": {"Ni36": "F79 1.94, F96 1.97, F82 1.97, F92 1.97, F89 1.98", "Cl110": "Ni27 2.28, Ni25 2.28"}, "bader_charges_e": {"Ni36": 1.47, "Cl110": -0.59}, "moments_muB": {"cell": 0.0, "Ni36": 1.75}, "gap_eV": {"r²SCAN+rVV10": 1.68, "HSE06-D3(BJ)": 4.1}, "band_edges_from_the_vacuum_eV": {"r²SCAN+rVV10": {"highest_filled": -7.13, "lowest_empty": -5.45}, "HSE06-D3(BJ)": {"highest_filled": -8.44, "lowest_empty": -4.34}}, "dipole_e_Å": -0.01, "other_bonds_since_the_reactants": "Ni25–Cl110 and Ni27–Cl110 formed"}, {"state": "the leaving gas", "is": "a molecule of AlC₂H₆F", "lengths_Å": {"Al109–F100": 1.66}, "bonded_neighbours_Å": {"F100": "Al109 1.66", "Al109": "F100 1.66, C115 1.94, C111 1.94"}, "bader_charges_e": {"F100": -0.89, "Al109": 2.41}, "homo_lumo_gap_eV": {"r²SCAN+rVV10": 6.15, "HSE06-D3(BJ)": 6.69}}]}, "structures": {"about": "Positions in Å of the reacting groups and the atoms that hold them, with the vacuum along +z. The minima and saddles are r²SCAN+rVV10's. The slab is periodic in its plane, so two bonded atoms may be printed a cell apart.", "the path's start": "Ni25 2.63 6.23 13.83; Ni27 0.06 8.06 13.83; Ni36 -0.55 4.49 13.88; F79 -0.59 4.43 11.86; F82 -2.55 4.37 13.84; F89 1.47 4.61 13.74; F92 -1.08 6.44 13.72; F96 -0.01 2.56 13.86; F100 1.26 7.02 15.18; Al109 0.81 6.39 16.85; Cl110 -0.51 4.64 16.18; C111 -0.31 7.72 17.71; H112 -1.32 7.80 17.29; H113 -0.41 7.49 18.77; H114 0.13 8.72 17.64; C115 2.39 5.64 17.69; H116 2.79 4.77 17.18; H117 3.20 6.37 17.76; H118 2.14 5.34 18.72", "the surface after the step": "Ni25 2.63 6.24 13.92; Ni27 0.08 8.06 13.92; Ni36 -0.54 4.50 13.76; F79 -0.60 4.42 11.82; F82 -2.50 4.38 13.95; F89 1.43 4.60 13.78; F92 -1.09 6.40 13.77; F96 -0.02 2.61 13.95; Cl110 1.30 7.08 15.58", "the deeper bound state": "Ni25 2.65 6.28 13.91; Ni27 0.11 8.09 13.91; Ni32 -4.32 -0.80 13.83; Ni36 -0.51 4.55 13.76; F79 -0.61 4.41 11.83; F82 -2.47 4.38 14.01; F89 1.46 4.62 13.73; F92 -1.07 6.43 13.73; F96 -0.02 2.64 14.01; F97 -2.57 1.66 15.17; F100 -4.09 -0.50 15.74; Al109 -3.23 0.74 16.66; Cl110 1.28 7.05 15.56; C111 -4.54 1.88 17.52; H112 -4.15 2.87 17.78; H113 -5.44 2.06 16.92; H114 -4.87 1.42 18.46; C115 -1.72 -0.07 17.56; H116 -2.04 -0.50 18.51; H117 -1.25 -0.87 16.98; H118 -0.93 0.65 17.79"}, "notes_on_the_results": {"doubts": ["The path was followed only to where the leaving halogen is still bonded to the surface, so a saddle may follow, and the rise may be larger."]}, "run_times": ["search for a molecule's low forms with the learned potential OrbMol-v2, 2 runs (10 atoms): 18 to 21 s each on 8 vCPUs (AMD EPYC).", "search for the step's paths with the learned potential PET-MAD and D3(BJ) (118 atoms): 2,533 s on 16 vCPUs (AMD EPYC).", "r²SCAN+rVV10 relaxation, with the learned potential PET-MAD choosing the steps, 12 runs (108 to 118 atoms): 175 to 998 s each on 16 vCPUs (AMD EPYC, AMD EPYC 9755, Intel Xeon, Intel Xeon 6975P-C).", "r²SCAN+rVV10 single point, with a search for lower electronic states, 14 runs (108 to 118 atoms): 99 to 388 s each on 16 vCPUs (AMD EPYC, AMD EPYC 9755, Intel Xeon, Intel Xeon 6975P-C, Intel Xeon Platinum 8259CL, Intel Xeon Platinum 8488C).", "r²SCAN+rVV10 relaxation of a molecule in the DFT code, with the learned potential PET-MAD choosing the steps, 3 runs (10 atoms): 19 to 28 s each on 8 vCPUs (AMD EPYC, AMD EPYC 9755).", "r²SCAN+rVV10 single point of a molecule in the DFT code, with a search for lower electronic states, 5 runs (10 atoms): 26 to 62 s each on 8 vCPUs (AMD EPYC, AMD EPYC 9755).", "r²SCAN+rVV10 search for saddles and their ends in the DFT code, with the learned potential PET-MAD choosing the steps (118 atoms): 4,452 s on 16 vCPUs (AMD EPYC).", "rev-vdW-DF2 single point of a molecule in the DFT code, with a search for lower electronic states, 4 runs (10 atoms): 17 to 37 s each on 8 vCPUs (AMD EPYC).", "RPBE single point of a molecule in the DFT code, with a search for lower electronic states, 4 runs (10 atoms): 11 to 16 s each on 8 vCPUs (AMD EPYC, AMD EPYC 9755).", "HSE06-D3(BJ) single point of a molecule in the DFT code, with a search for lower electronic states, 4 runs (10 atoms): 21 to 37 s each on 8 vCPUs (AMD EPYC).", "ωB97M-V single point of a molecule in the DFT code, with a search for lower electronic states, 2 runs (10 atoms): 50 to 113 s each on 8 vCPUs (AMD EPYC, Intel Xeon 6975P-C).", "rev-vdW-DF2 single point, with a search for lower electronic states, 4 runs (108 to 118 atoms): 81 to 190 s each on 16 vCPUs (AMD EPYC, Intel Xeon Platinum 8488C).", "RPBE single point, with a search for lower electronic states, 4 runs (108 to 118 atoms): 43 to 189 s each on 16 vCPUs (AMD EPYC, Intel Xeon, Intel Xeon 6975P-C).", "HSE06-D3(BJ) single point, with a search for lower electronic states, 2 runs (108 to 118 atoms): 23 to 25 s each on one H100.", "ωB97M-V single point, with a search for lower electronic states (108 atoms): 44 s on one H100.", "rev-vdW-DF2 single points on 2 structures in the DFT code, with a search for lower electronic states (118 atoms): 193 s on 16 vCPUs (AMD EPYC 9755).", "RPBE single points on 2 structures in the DFT code, with a search for lower electronic states (118 atoms): 179 s on 16 vCPUs (Intel Xeon).", "HSE06-D3(BJ) single points on 2 structures in the DFT code, with a search for lower electronic states (118 atoms): 58 s on one H100.", "ωB97M-V single points on 2 structures in the DFT code, with a search for lower electronic states (118 atoms): 83 s on one H100.", "r²SCAN+rVV10 force constants by finite differences in the DFT code, 3 runs (108 to 118 atoms): 786 to 2,288 s each on 16 vCPUs (AMD EPYC, AMD EPYC 9755).", "r²SCAN+rVV10 force constants by finite differences in the DFT code, 2 runs (10 atoms): 241 to 349 s each on 8 vCPUs (AMD EPYC, AMD EPYC 9755).", "search for bound states with the learned potential PET-MAD and D3(BJ) (118 atoms): 247 s on 16 vCPUs (Intel Xeon).", "HSE06-D3(BJ) single point, with a search for lower electronic states, 2 runs (108 atoms): 355 to 669 s each on 16 vCPUs (AMD EPYC, Intel Xeon).", "ωB97M-V single point, with a search for lower electronic states, 2 runs (108 atoms): 1,122 to 6,277 s each on 16 vCPUs (AMD EPYC, Intel Xeon).", "search for low forms with the learned potential PET-MAD and D3(BJ) (108 atoms): 775 s on 16 vCPUs (Intel Xeon).", "anneals by molecular dynamics, and relaxations with a learned potential, and not DFT (108 atoms): 104 s on one shared H100.", "r²SCAN+rVV10 relaxation of a molecule in the DFT code, with the learned potential OrbMol-v2 choosing the steps, 2 runs (10 atoms): 19 to 28 s each on 16 vCPUs (AMD EPYC).", "a run of the DFT code that needed more memory, 2 runs (10 atoms): 33 to 49 s each on 8 vCPUs (AMD EPYC).", "ωB97M-V single point of a molecule in the DFT code, with a search for lower electronic states, 2 runs (10 atoms): 17 to 19 s each on one H200."]}